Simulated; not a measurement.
{"formula": "Hf3Zn7Al2", "space_group": "R-3m", "property": "magnetic moments under pressure", "method": {"name": "r²SCAN, from cells of slightly less and more volume with the shape and atoms relaxed, at 0 K", "program": "dft", "known_error": "In our tests of r²SCAN on three strongly magnetic metals, the net moment's fall with pressure was within 12% of the measured one in two of them, but three times too small in YFe₂, and in 29 crystals whose d ln m/d ln V was 1 or more, another meta-GGA found no magnetic order in half, and typically differed by a factor of two in the rest."}, "notes": ["The values leave out spin–orbit coupling."], "caution": "The crystal's structure or ground state is in some doubt; see the notes after the results.", "structure": {"cell": {"a": 5.167, "c": 24.597}, "sites": [["Hf", "3a", 0, 0, 0], ["Hf", "6c", 0, 0, 0.1417], ["Zn", "3b", 0, 0, 0.5], ["Zn", "18h", 0.163, 0.837, 0.248], ["Al", "6c", 0, 0, 0.3347]], "relaxed_in": "r²SCAN", "starting_structure": "a calculated one from the Alexandria database"}, "values": {"log_moment_slope_with_log_volume": 5.0, "hydrostatic_bulk_modulus_GPa": 118}, "ground_state": {"method": "r²SCAN", "program": "dft", "energy_above_hull_meV_per_atom": 71, "magnetic_order": "ferrimagnetic", "kind_of_order_is_decided_in_this_method": false}, "notes_on_the_results": {"notes": ["With 2% less and more volume (steps of 0.02 in ln V), and the shape and atoms relaxed, in the same magnetic order, the pressure changes by +2.46 and −2.25 GPa, which is a bulk modulus of 118 GPa. Each 1% of volume changes a by 0.33% and c by 0.34%.", "The integral of the spin density's size, which is 0.08 μB per atom, changes by −9.99% when squeezed and by +10.00% when stretched, so d ln m/d ln V is 5.00. The net moment changes by +0.005 and −0.008 μB per formula unit.", "The remaining notes are on the crystal's structure and ground state.", "The magnetic order is undecided, since the lowest states are too close to rank with confidence. DFT often gives a metal weak moments that the real one lacks, so this one's may not be real."]}, "run_times": {"this_property": ["r²SCAN relaxation in a fixed cell, 5 runs (12 atoms, 500 k-points, spin-polarised): from 27 s (1 step) to 69 s (4 steps) on 16 vCPUs (Intel Xeon), summing to 3.8 min."]}}